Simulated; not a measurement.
{"formula": "Sr5Ge2Si", "space_group": "I4/mcm", "property": "relaxed structure and formation energy", "method": {"name": "r²SCAN", "program": "dft", "known_error": "On alloys and other crystals with few anions or none in our tests, it missed measured formation enthalpies by 0.05 eV per atom and volumes by 1.5% on average. Its competing phases and elements may have used any of our builds. Put on one zero, their energies agreed within 0.13 meV per atom in nine of ten, but about one magnetic run in fifty ended in another state."}, "notes": ["A learned potential took the relaxation's first steps, and DFT finished it. No distortion of lower symmetry was looked for, except any that an order of spins or orbitals brings, so the crystal may be unstable against one.", "The hull is built from a list of measured and predicted phases of these elements, in the same method. Most of those were relaxed by a learned potential and then loosely by DFT, which in a few left the potential's cell as it was.", "The states at the Fermi level are averaged over about 0.1 eV.", "A label such as Sr1 counts that element's sites, in the structure's order.", "The formation energy is relative to fcc Sr (ferromagnetic in r²SCAN, unlike the real metal; the moments lower that metal by about 8 meV per Sr atom), diamond Ge and diamond Si.", "Our list of phases has no other structure of this formula, so none was compared."], "structure": {"cell": {"a": 8.15, "c": 15.762}, "sites": [["Sr", "4c", 0, 0, 0], ["Sr", "16l", 0.1799, 0.6799, 0.1398], ["Ge", "8h", 0.3872, 0.8872, 0], ["Si", "4a", 0, 0, 0.25]], "relaxed_in": "r²SCAN", "before_relaxation": {"source": "a calculated one from the Alexandria database", "space_group": "I4/mcm", "cell": {"a": 8.138, "c": 15.909}, "sites": [["Sr", "4c", 0, 0, 0], ["Sr", "16l", 0.1786, 0.6786, 0.1419], ["Ge", "8h", 0.3865, 0.8865, 0], ["Si", "4a", 0, 0, 0.25]]}}, "values": {"formation_energy_eV_per_atom": -0.589, "energy_above_hull_meV_per_atom": 35, "cohesive_energy_eV_per_atom": 3.26, "band_gap_eV": 0.0, "states_at_fermi_level_per_eV_per_atom": 0.27, "unenhanced_sommerfeld_coefficient_mJ_per_K2_per_mol_of_atoms": 0.63, "density_g_per_cm3": 3.88, "volume_Å3_per_atom": 32.72, "magnetic_order": "none", "dimensions_of_bonding": 3, "is_polar": false, "nearest_neighbours_Å": {"Ge–Ge": 2.6, "Sr–Ge": 3.25, "Sr–Si": 3.46}, "neighbours": {"Sr1": "4 Ge at 3.29 Å, 8 Sr at 3.72 Å and 2 Si at 3.94 Å", "Sr2": "3 Ge (1 at 3.25 and 2 at 3.29 Å), 2 Si at 3.46 Å and 8 Sr at 3.72 to 4.23 Å", "Ge": "1 Ge at 2.60 Å and 8 Sr (2 at 3.25 and 6 at 3.29 Å)", "Si": "10 Sr (8 at 3.46 and 2 at 3.94 Å)"}, "lowest_mixture_of_other_formulas": [{"formula": "Sr2Ge", "space_group": "Pnma", "share_of_atoms": 0.75, "formation_energy_eV_per_atom": -0.649, "structure_is_from": "the Materials Project"}, {"formula": "SrSi", "space_group": "Cmcm", "share_of_atoms": 0.25, "formation_energy_eV_per_atom": -0.547, "structure_is_from": "the Materials Project"}], "energy_above_that_mixture_meV_per_atom": 35}, "notes_on_the_results": {"notes": ["The relaxed crystal is itself among the listed phases, one from Alexandria.", "No moments survive from a start with parallel spins.", "It has no gap, as the valence and conduction bands overlap, by at least 0.26 eV."]}, "run_times": {"relaxation_and_ground_state": ["The learned potential PET-MAD, first guess at the structure, which DFT may not use (16 atoms): 12 s on 4 vCPUs (Intel Xeon).", "r²SCAN single point, 3 runs (16 atoms): from 22 s (75 k-points, light settings) to 39 s (75 k-points, spin-polarised, light settings) on 4 vCPUs, summing to 90 s.", "r²SCAN single point (16 atoms, 200 k-points): 9 s on 16 vCPUs (AMD EPYC).", "r²SCAN relaxation (16 atoms, 75 k-points, 4 steps): 11 s on 16 vCPUs (AMD EPYC).", "r²SCAN single point with band energies, 3 runs (16 atoms, 5×5×5 k-mesh): from 12 s (bands at 11 k-points) to 20 s (bands at 154 k-points) on 16 vCPUs (AMD EPYC), summing to 49 s.", "r²SCAN single point with band energies (16 atoms, 5×5×5 k-mesh, bands at 7 k-points): 35 s on 4 vCPUs (Intel Xeon).", "Together these used 28 vCPU-minutes."]}}